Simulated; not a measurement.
{"film": "amorphous In–Ga–Zn oxide (In:Ga:Zn = 2:1:2)", "defect": "one added H", "method": "Plane-wave PAW DFT in our DFT code, at the one k-point (¼, ¼, ¼) and at the film's own fixed lattice. r²SCAN found the structures, with the middle of a smooth cutoff at 330 eV in the searches and then at 540 eV. HSE06, DD-PBE0 and HISS are single points at those structures, at 510 eV. DD-PBE0 has 1/ε∞ = 0.265 of exact exchange, by the film's calculated ε∞, and HISS is a double range-separated hybrid. An even number of electrons was relaxed without spin, and then tested for a lower magnetic state in r²SCAN, but in the hybrids only at saddles with a narrow gap. \"HSE06, relaxed\" is no single point, but has each structure converged again in HSE06. At each charge DFT relaxed starting structures about the site, and for a full shell that stayed there a learned potential proposed more. The lowest form at the site was taken, which needn't be the lowest in the cell. Where hops were searched, it then settled, step by step, into any lower minimum that it reaches with its electrons kept, either over less than 0.2 eV or, if that minimum is no hop away, by a way no higher than its lowest hop. Values are for the settled form unless they say otherwise. H was searched throughout one sphere, of radius 3.5 Å about an O, so its forms lie at different places. At +1 it's a hydroxyl. At −1 it was searched as H⁻ on metal, and separately as a hydroxyl beside two electrons that metals trap within 4.2 Å of the H, and a level takes the lower of those in each method unless it says otherwise. That second search mostly began by drawing two metals together as the O between them made way. It had no learned potential, hops or settling, so how fast its form arises is unknown, and charge 0 wasn't started from it. A formation energy has the Fermi level at the conduction edge, counts O from ½O₂ and H from ½H₂ at rest, and has Kumagai and Oba's correction for a charge's images. A level (q/q′) is the Fermi level at which those charges tie. Levels are counted from the same method's conduction edge in the perfect cell, with its atoms at rest, so a negative one is in the gap and a positive one in the band. A hop moves an O or H by over 1.5 Å to another site, or changes what an H is bonded to. It keeps any trapped electrons at every minimum and saddle on its way, and in r²SCAN has a barrier back of at least 0.15 eV. Its barrier is r²SCAN's highest saddle over the start, with no zero-point energy or correction for images. Where it has several, those within 0.1 eV of that one were tested too, and some lower ones, as where its prefactor is large. Its rate adds the waiting time over any of them that lengthens the wait by a quarter or more in some method. An untested one may still be the slowest. A rate is along that one way, and counts no time in any minimum but the start. A hop's end may fall further. A single hop may be undone, so these aren't the activation energies of diffusion. Rates are from harmonic transition-state theory with quantum modes and no thermal expansion, times Skodje and Truhlar's tunnelling factor for a parabolic barrier. A prefactor is one saddle's rate divided by exp(−barrier/kT), so it includes the zero-point energy, which the barrier leaves out. Every method's rate has r²SCAN's prefactor, in which any other mode within 15 cm⁻¹ of zero counts as 15. A site that has no such form, as one that traps nothing, has no value. A hop is a site's lowest of its sort in r²SCAN, even where the defect would sooner ionise. A site has no value where none of that sort was converged, and may have none where its search suggests a lower one, so those that have one needn't be typical. Nor has it one in a method in which the hop is shallow, with a filled level at its start or a counted saddle over the conduction edge or within 0.3 eV of it. Two sites of a cell that give the same values, as where they lead to one form, count once. Each quantity is over the sites that have it in all the methods shown, and a method that lacks over a fifth of its sites isn't shown. Sites are grouped by the metals about the vacant site, the hydroxyl's O or the hydride, and for a level about the O that was taken out.", "film's_making": "The film is modelled by 7 cubic, periodic and stoichiometric cells of 161 atoms, with no surface and no hydrogen of their own. A learned potential cooled each from a melt, at 10 K/ps from 1,900 to 700 K, at no pressure. 1 more of this film's cells was dropped for beginning to crystallise. r²SCAN relaxed the cells to zero pressure, though a cube keeps a shear stress of about 1 GPa, and aged them: it put a vacancy (neutral, and +2) or a proton at each O, or a hydride beside each metal atom, relaxed, undid that and relaxed again, and kept any form that was over 0.04 eV lower with no O–O or metal–metal bond. A wider search can still find lower ones. A sputtered or ALD film isn't made so, and its structure may differ.", "known_errors": {"levels": "At 34 sites r²SCAN's search was repeated with twice the effort and another seed. Of their 60 forms, 49 kept their energy within 0.05 eV. Seven came out lower, by up to 0.4 eV (about 30% of r²SCAN's gap), and four higher, by up to 0.75. Forms in five compositions were relaxed again in cells eight times as large, in r²SCAN at the lower cutoff and with no new search. Some bare vacancies then gave their electrons to the band, and fell by 0.4 to 1.5 eV (30% of r²SCAN's gap or more), so the small cell can hold forms that a film wouldn't. They were all three neutral ones whose filled level lay within 0.3 eV of the conduction edge, three of 13 from there to 0.7, and seven of nine at +1 within 0.6, but none of 13 deeper forms. With electrons kept at the defect, 39 levels moved by 0.05 eV (root mean square; 4% of that gap), and 81 formation energies by 0.06, but 20 others, in which more than five atoms move over 0.5 Å, by 0.18 (15%). At the same structures, 16 r²SCAN levels differed in VASP by 0.04 eV, and 40 formation energies by 0.07 (root mean squares; 3 and 5% of the gap). From each method's conduction edge, 29 levels lay on average 0.57 eV higher in r²SCAN than in the RPA with G₀W₀'s edge, and 0.40 higher in HSE06 (19 and 14% of G₀W₀'s gap). DD-PBE0's and HISS's differed from the RPA's by 2 and 5% of it (root mean squares), though their gaps are 17% wider. Those tests were made before the hydroxyl was searched at −1. With about twice the starts its energy stayed within 0.05 eV at 17 of 24 sites, fell at six, by up to 0.3 eV (about 25% of r²SCAN's gap), and rose at one, by 0.4. A site then also starts from the whole cell's other minima, which lowered about one in eight, by a median of 0.3 eV and up to 1.2. Others may be missed by as much. In cells eight times as large, 20 forms with two electrons trapped beside one H were relaxed again too. Five of the nine whose filled level lay over r²SCAN's conduction edge or within 0.3 eV of it gave them to the band, but none of 11 deeper ones. With their electrons kept, their levels moved by 0.05 eV (root mean square; 3% of r²SCAN's gap). With the hydroxyl, 13 r²SCAN levels differed in VASP by 0.02 eV (2% of the gap), and 11 lay on average 0.57 eV over the RPA's, HSE06's 0.36 over, DD-PBE0's 0.04 under and HISS's 0.06 over (19, 12, 1 and 2% of G₀W₀'s gap). The correction for images puts its whole charge at the H, which by a model of two point charges lowers its level by about 0.02 eV.", "hops": "At 34 sites r²SCAN's search was repeated with twice the effort and another seed. Of their 50 lowest barriers, 37 stayed within 0.05 eV. The rest moved by a median of 24%, and three several-fold, mostly as the defect began in another form. At the full cutoff and with opposite finite differences, 12 hops' r²SCAN prefactors moved by 0.08 of a decade (root mean square; 20%), but the harmonic approximation itself wasn't tested. Converged again in cells eight times as large, in r²SCAN at the lower cutoff, 61 barriers moved by 0.10 eV (root mean square; 12% of their mean), and most where the defect rearranges the film widely. Nine more had saddles whose filled level lay over r²SCAN's conduction edge or within 0.3 eV of it, and at least four of those ionised. Even with their electrons kept at the defect, the nine fell by 25% on average (17% in HSE06 at those structures), and two by over 75%. At the same structures, 31 r²SCAN barriers differed in VASP by 0.05 eV (root mean square; 6%). Against the RPA at the same structures, 36 barriers of defects with H were on average 12% lower in r²SCAN, and 7 to 8% in HSE06 and DD-PBE0, while HISS's scattered by 12%. For 24 of bare vacancies, the root mean square difference was 5% in HSE06 and DD-PBE0, 10% in r²SCAN and 14% in HISS. "}, "lab_check": {"levels": "We found no measured thermodynamic level or formation energy of this defect in an amorphous film, so those and their trends with composition are unchecked. r²SCAN and HSE06 make H a shallow donor in crystalline ZnO, In₂O₃ and β-Ga₂O₃, as H or muonium is observed to be, while DD-PBE0 and HISS put its (+1/−1) level 0.3 eV under β-Ga₂O₃'s conduction edge. In dense amorphous InGaZnO₄ each method makes the lowest H⁺ stabler than the lowest H⁻ up to the conduction edge, in all eight cells, and in HSE06 no neutral atom was stable at any of 58 sites, as measured carriers and muons imply. A hydroxyl beside two trapped electrons, which was searched after that check, is stabler than the cell's lowest H⁺ at the edge in one of them in DD-PBE0 and HISS, and in none in r²SCAN or HSE06. With no bar set, H⁻'s filled level there (at the 50 or so sites where it stood out from the valence band) was on average 27% shallower in HSE06 than a measured state that grows with H but may be OH's, and 3 to 6% deeper in HISS and DD-PBE0. Five of hydrogen's harmonic wavenumbers in crystalline ZnO and In₂O₃ were 5.3% from measured ones in r²SCAN (root mean square, with the stretches' anharmonicity taken out), which just misses our bar of 5%. HSE06's gap of amorphous InGaZnO₄ is 21% under measured ones, and DD-PBE0's and HISS's are 8 to 9% over.", "hops": "We found no measurement of single hops in a film, or of H⁻'s, so only H⁺'s long-range diffusion was tested. For H⁺ in crystalline In₂O₃, HSE06's diffusivity at 450 °C was 6 times the measured one, within our bar of 30 times, but its activation energy was 44% (0.21 eV) too high, which misses our bar of 25%. In amorphous InGaZnO₄, HSE06's diffusivity (a geometric mean of eight cells) was off from four measured ones by a factor of 12 (from the logarithms' root mean square), within the bar of 30, being about 12 times too low at 100 °C and 19 times too high at 400. Its activation energy was 54% (0.44 eV) over the slope through those four, which misses the bar of 25%, and the other methods' were 46 to 68% over. The search was widened after the first comparison, in which HSE06 had a factor of 14 and 61%. The four are from one study, by way of a later paper's figure, of films rich in H whose ratio we took to be 1:1:1, and don't lie on one line: deuterium's slope up to 200 °C is 0.89 eV, and H's from 300 °C is 1.29. In crystalline ZnO, where we set no bar as measured slopes disagree, HSE06's diffusivity at 300 °C was about 85 times two measured ones, which traps may lower. Models of films' anneals and transistors' drift that were built on like calculations have missed their tests against measurements."}, "density_g/cm³": 6.03, "sites": "28 in 7 cells, each chosen at random, apart from its cell's others", "mean_gap_eV": {"r²SCAN": 1.21, "HSE06": 2.32, "DD-PBE0": 3.16, "HISS": 3.23, "HSE06, relaxed": 2.37}, "sites_that_trap_no_further_electrons_in_r²SCAN,_which_alone_searched_them": 0, "other_sites_by_their_stable_charge_at_the_conduction_edge,_before_any_hop": {"r²SCAN": {"+1": 28}, "HSE06": {"+1": 28}, "DD-PBE0": {"+1": 27, "−1": 1}, "HISS": {"+1": 27, "−1": 1}, "HSE06, relaxed": {"+1": 26}}, "sites_whose_lowest_way_out_found_in_r²SCAN_is_to_ionise,_by_charge": {"−1": 12}, "the level (+1/−1) from the conduction edge, in eV": {"sites": 26, "mean": {"r²SCAN": 0.97, "HSE06": 0.81, "DD-PBE0": 0.46, "HISS": 0.55, "HSE06, relaxed": 0.77}, "standard_deviation": {"r²SCAN": 0.2, "HSE06": 0.22, "DD-PBE0": 0.22, "HISS": 0.25, "HSE06, relaxed": 0.22}, "least": {"r²SCAN": 0.57, "HSE06": 0.29, "DD-PBE0": -0.07, "HISS": -0.04, "HSE06, relaxed": 0.26}, "most": {"r²SCAN": 1.49, "HSE06": 1.31, "DD-PBE0": 0.95, "HISS": 1.0, "HSE06, relaxed": 1.28}, "note": "At 14 of those 26 sites it rests on a form that is shallow in r²SCAN, with a filled level over the conduction edge or within 0.3 eV of it, and half or more of such forms ionised in a larger cell."}, "the level (+1/−1) from the conduction edge once each charge has made the most downhill of its lowest few hops, if any, in eV": {"sites": 26, "mean": {"r²SCAN": 0.97, "HSE06": 0.81, "DD-PBE0": 0.47, "HISS": 0.55, "HSE06, relaxed": 0.77}, "standard_deviation": {"r²SCAN": 0.2, "HSE06": 0.22, "DD-PBE0": 0.22, "HISS": 0.26, "HSE06, relaxed": 0.22}, "least": {"r²SCAN": 0.57, "HSE06": 0.29, "DD-PBE0": -0.07, "HISS": -0.04, "HSE06, relaxed": 0.26}, "most": {"r²SCAN": 1.48, "HSE06": 1.31, "DD-PBE0": 0.95, "HISS": 1.0, "HSE06, relaxed": 1.28}, "note": "At 14 of those 26 sites it rests on a form that is shallow in r²SCAN, with a filled level over the conduction edge or within 0.3 eV of it, and half or more of such forms ionised in a larger cell."}, "the formation energy at charge +1, in eV": {"sites": 25, "mean": {"r²SCAN": -1.14, "HSE06": -1.0, "DD-PBE0": -0.66, "HISS": -0.72, "HSE06, relaxed": -0.96}, "standard_deviation": {"r²SCAN": 0.21, "HSE06": 0.22, "DD-PBE0": 0.22, "HISS": 0.27, "HSE06, relaxed": 0.22}, "least": {"r²SCAN": -1.59, "HSE06": -1.4, "DD-PBE0": -1.05, "HISS": -1.22, "HSE06, relaxed": -1.33}, "most": {"r²SCAN": -0.85, "HSE06": -0.69, "DD-PBE0": -0.34, "HISS": -0.27, "HSE06, relaxed": -0.62}, "HSE06's_mean_by_the_metals": {"In2": "-1.25 at 5 sites", "In2Ga": "-1.11 at 3 sites", "In2Zn": "-1.01 at 7 sites", "InZn": "-0.84 at 3 sites"}}, "the formation energy at charge −1, in eV": {"sites": 27, "mean": {"r²SCAN": 0.8, "HSE06": 0.61, "DD-PBE0": 0.27, "HISS": 0.36, "HSE06, relaxed": 0.57}, "standard_deviation": {"r²SCAN": 0.35, "HSE06": 0.37, "DD-PBE0": 0.37, "HISS": 0.39, "HSE06, relaxed": 0.37}, "least": {"r²SCAN": 0.05, "HSE06": -0.24, "DD-PBE0": -0.59, "HISS": -0.48, "HSE06, relaxed": -0.26}, "most": {"r²SCAN": 1.43, "HSE06": 1.28, "DD-PBE0": 0.92, "HISS": 1.02, "HSE06, relaxed": 1.25}, "note": "At 14 of those 27 sites it rests on a form that is shallow in r²SCAN, with a filled level over the conduction edge or within 0.3 eV of it, and half or more of such forms ionised in a larger cell."}, "the highest filled Kohn–Sham level with over 8% on H, where that is near or over the valence edge, at charge −1, from the conduction edge, in eV": {"sites": 24, "mean": {"HSE06": -1.81, "DD-PBE0": -2.63, "HISS": -2.62, "HSE06, relaxed": -1.86}, "standard_deviation": {"HSE06": 0.21, "DD-PBE0": 0.22, "HISS": 0.25, "HSE06, relaxed": 0.2}, "least": {"HSE06": -2.2, "DD-PBE0": -3.03, "HISS": -3.07, "HSE06, relaxed": -2.22}, "most": {"HSE06": -1.3, "DD-PBE0": -2.11, "HISS": -2.02, "HSE06, relaxed": -1.36}, "HSE06's_mean_by_the_metals": {"In2": "-1.88 at 4 sites", "InZn": "-1.79 at 7 sites", "Zn2": "-1.61 at 5 sites"}, "note": "It leaves out any site whose level is buried in the valence band in one of these methods, and so may be too shallow."}, "the trapped electrons' Kohn–Sham level, where it's the highest filled one, at charge −1, from the conduction edge, in eV": {"sites": 27, "mean": {"r²SCAN": -0.2, "HSE06": -0.74, "DD-PBE0": -1.49, "HISS": -1.21, "HSE06, relaxed": -0.88}, "standard_deviation": {"r²SCAN": 0.34, "HSE06": 0.45, "DD-PBE0": 0.48, "HISS": 0.56, "HSE06, relaxed": 0.35}, "least": {"r²SCAN": -0.87, "HSE06": -1.64, "DD-PBE0": -2.43, "HISS": -2.31, "HSE06, relaxed": -1.65}, "most": {"r²SCAN": 0.46, "HSE06": 0.18, "DD-PBE0": -0.47, "HISS": 0.0, "HSE06, relaxed": -0.27}, "note": "It leaves out any site whose level is buried in the valence band in one of these methods, and so may be too shallow. At 15 of those 27 sites it rests on a form that is shallow in r²SCAN, with a filled level over the conduction edge or within 0.3 eV of it, and half or more of such forms ionised in a larger cell."}, "the level (+1/−1) from the conduction edge with H⁻ alone at −1, in eV": {"sites": 26, "mean": {"r²SCAN": 1.22, "HSE06": 1.09, "DD-PBE0": 0.73, "HISS": 0.76, "HSE06, relaxed": 1.05}, "standard_deviation": {"r²SCAN": 0.16, "HSE06": 0.17, "DD-PBE0": 0.17, "HISS": 0.19, "HSE06, relaxed": 0.17}, "least": {"r²SCAN": 0.8, "HSE06": 0.66, "DD-PBE0": 0.32, "HISS": 0.35, "HSE06, relaxed": 0.63}, "most": {"r²SCAN": 1.52, "HSE06": 1.4, "DD-PBE0": 1.04, "HISS": 1.08, "HSE06, relaxed": 1.37}}, "the formation energy at charge −1 with H⁻ alone, in eV": {"sites": 27, "mean": {"r²SCAN": 1.3, "HSE06": 1.16, "DD-PBE0": 0.79, "HISS": 0.79, "HSE06, relaxed": 1.13}, "standard_deviation": {"r²SCAN": 0.28, "HSE06": 0.3, "DD-PBE0": 0.31, "HISS": 0.35, "HSE06, relaxed": 0.3}, "least": {"r²SCAN": 0.6, "HSE06": 0.4, "DD-PBE0": 0.02, "HISS": -0.02, "HSE06, relaxed": 0.37}, "most": {"r²SCAN": 1.88, "HSE06": 1.72, "DD-PBE0": 1.36, "HISS": 1.41, "HSE06, relaxed": 1.71}, "HSE06's_mean_by_the_metals": {"Ga2": "1.63 at 3 sites", "In2": "1.04 at 4 sites", "InZn": "0.96 at 8 sites", "Zn2": "1.28 at 5 sites"}}, "the energy at charge −1 of the hydroxyl beside trapped electrons, over H⁻'s, in eV": {"sites": 26, "mean": {"r²SCAN": -0.47, "HSE06": -0.53, "DD-PBE0": -0.5, "HISS": -0.37, "HSE06, relaxed": -0.54}, "standard_deviation": {"r²SCAN": 0.36, "HSE06": 0.36, "DD-PBE0": 0.36, "HISS": 0.39, "HSE06, relaxed": 0.36}, "least": {"r²SCAN": -1.29, "HSE06": -1.26, "DD-PBE0": -1.24, "HISS": -1.19, "HSE06, relaxed": -1.26}, "most": {"r²SCAN": 0.26, "HSE06": 0.15, "DD-PBE0": 0.16, "HISS": 0.34, "HSE06, relaxed": 0.15}, "note": "At 14 of those 26 sites it rests on a form that is shallow in r²SCAN, with a filled level over the conduction edge or within 0.3 eV of it, and half or more of such forms ionised in a larger cell."}, "the barrier of the lowest hop found at charge +1 (the proton moves to another O), in eV": {"sites": 22, "mean": {"r²SCAN": 0.69, "HSE06": 0.76, "DD-PBE0": 0.77, "HISS": 0.87, "HSE06, relaxed": 0.76}, "standard_deviation": {"r²SCAN": 0.21, "HSE06": 0.24, "DD-PBE0": 0.24, "HISS": 0.3, "HSE06, relaxed": 0.24}, "least": {"r²SCAN": 0.28, "HSE06": 0.31, "DD-PBE0": 0.33, "HISS": 0.38, "HSE06, relaxed": 0.31}, "most": {"r²SCAN": 1.15, "HSE06": 1.28, "DD-PBE0": 1.3, "HISS": 1.52, "HSE06, relaxed": 1.28}, "HSE06's_mean_by_the_metals": {"In2": "0.97 at 4 sites", "In2Ga": "0.78 at 3 sites", "In2Zn": "0.79 at 6 sites"}}, "log10 of the rate per second of the lowest hop found at charge +1 (the proton moves to another O), at 100 °C": {"sites": 22, "mean": {"r²SCAN": 4.8, "HSE06": 3.9, "DD-PBE0": 3.7, "HISS": 2.5, "HSE06, relaxed": 3.9}, "standard_deviation": {"r²SCAN": 3.3, "HSE06": 3.4, "DD-PBE0": 3.4, "HISS": 3.9, "HSE06, relaxed": 3.4}}, "log10 of the rate per second of the lowest hop found at charge +1 (the proton moves to another O), at 250 °C": {"sites": 22, "mean": {"r²SCAN": 7.2, "HSE06": 6.6, "DD-PBE0": 6.4, "HISS": 5.5, "HSE06, relaxed": 6.5}, "standard_deviation": {"r²SCAN": 2.4, "HSE06": 2.5, "DD-PBE0": 2.5, "HISS": 2.8, "HSE06, relaxed": 2.5}}, "log10 of the rate per second of the lowest hop found at charge +1 (the proton moves to another O), at 400 °C": {"sites": 22, "mean": {"r²SCAN": 8.5, "HSE06": 8.0, "DD-PBE0": 7.9, "HISS": 7.2, "HSE06, relaxed": 8.0}, "standard_deviation": {"r²SCAN": 1.9, "HSE06": 2.0, "DD-PBE0": 1.9, "HISS": 2.2, "HSE06, relaxed": 2.0}, "note": "At 1 of the 28 sites the hop is too fast for the theory in some method, and the mean takes its formula's rate all the same, up to kT/h."}, "the barrier of the lowest hop found at charge −1 (H moves among the metals), in eV": {"sites": 20, "mean": {"r²SCAN": 0.81, "HSE06": 0.83, "DD-PBE0": 0.84, "HISS": 0.89, "HSE06, relaxed": 0.83}, "standard_deviation": {"r²SCAN": 0.31, "HSE06": 0.31, "DD-PBE0": 0.31, "HISS": 0.34, "HSE06, relaxed": 0.31}, "least": {"r²SCAN": 0.42, "HSE06": 0.46, "DD-PBE0": 0.47, "HISS": 0.41, "HSE06, relaxed": 0.46}, "most": {"r²SCAN": 1.61, "HSE06": 1.65, "DD-PBE0": 1.65, "HISS": 1.66, "HSE06, relaxed": 1.64}, "HSE06's_mean_by_the_metals": {"In2": "0.84 at 4 sites", "InZn": "0.68 at 5 sites", "Zn2": "0.68 at 4 sites"}, "note": "In r²SCAN the defect would probably ionise first at 9 of them."}, "log10 of the rate per second of the lowest hop found at charge −1 (H moves among the metals), at 100 °C": {"sites": 20, "mean": {"r²SCAN": 2.5, "HSE06": 2.3, "DD-PBE0": 2.2, "HISS": 1.4, "HSE06, relaxed": 2.3}, "standard_deviation": {"r²SCAN": 4.3, "HSE06": 4.1, "DD-PBE0": 4.1, "HISS": 4.2, "HSE06, relaxed": 4.1}}, "log10 of the rate per second of the lowest hop found at charge −1 (H moves among the metals), at 250 °C": {"sites": 20, "mean": {"r²SCAN": 5.6, "HSE06": 5.4, "DD-PBE0": 5.3, "HISS": 4.8, "HSE06, relaxed": 5.4}, "standard_deviation": {"r²SCAN": 3.1, "HSE06": 3.0, "DD-PBE0": 3.0, "HISS": 2.9, "HSE06, relaxed": 3.0}}, "log10 of the rate per second of the lowest hop found at charge −1 (H moves among the metals), at 400 °C": {"sites": 20, "mean": {"r²SCAN": 7.3, "HSE06": 7.1, "DD-PBE0": 7.1, "HISS": 6.7, "HSE06, relaxed": 7.1}, "standard_deviation": {"r²SCAN": 2.5, "HSE06": 2.3, "DD-PBE0": 2.3, "HISS": 2.3, "HSE06, relaxed": 2.3}}, "the barrier of the lowest hop found at charge −1 (from H on metal to a hydroxyl), in eV": {"sites": 4, "mean": {"HSE06": 1.59, "DD-PBE0": 1.62, "HISS": 1.82, "HSE06, relaxed": 1.59}, "standard_deviation": {"HSE06": 0.22, "DD-PBE0": 0.22, "HISS": 0.23, "HSE06, relaxed": 0.22}, "least": {"HSE06": 1.38, "DD-PBE0": 1.42, "HISS": 1.63, "HSE06, relaxed": 1.38}, "most": {"HSE06": 1.89, "DD-PBE0": 1.92, "HISS": 2.12, "HSE06, relaxed": 1.88}, "note": "In r²SCAN the defect would probably ionise first at 2 of them, and the hop is shallow at 4 of them, where a larger cell would probably lower its barrier."}, "log10 of the rate per second of the lowest hop found at charge −1 (from H on metal to a hydroxyl), at 100 °C": {"sites": 4, "mean": {"HSE06": -6.8, "DD-PBE0": -7.2, "HISS": -9.9, "HSE06, relaxed": -6.6}, "standard_deviation": {"HSE06": 2.9, "DD-PBE0": 2.9, "HISS": 2.8, "HSE06, relaxed": 2.9}}, "log10 of the rate per second of the lowest hop found at charge −1 (from H on metal to a hydroxyl), at 250 °C": {"sites": 4, "mean": {"HSE06": -1.0, "DD-PBE0": -1.3, "HISS": -3.2, "HSE06, relaxed": -0.9}, "standard_deviation": {"HSE06": 2.0, "DD-PBE0": 2.0, "HISS": 1.9, "HSE06, relaxed": 2.0}}, "log10 of the rate per second of the lowest hop found at charge −1 (from H on metal to a hydroxyl), at 400 °C": {"sites": 4, "mean": {"HSE06": 2.3, "DD-PBE0": 2.0, "HISS": 0.5, "HSE06, relaxed": 2.3}, "standard_deviation": {"HSE06": 1.5, "DD-PBE0": 1.5, "HISS": 1.4, "HSE06, relaxed": 1.5}}}